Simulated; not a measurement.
{"formula": "Ba6As3P", "space_group": "P2_1/c", "property": "vacancy", "of": {"defect": "P vacancy", "charge": 0}, "method": {"name": "r²SCAN+rVV10 supercell, relaxed in a fixed cell", "program": "dft", "known_error": "In 25 pure metals the vacancy's energy was 0.3 eV from the measured one on average and up to 1.1 eV off, and five vacancies other than O's in compounds with a gap were 0.2 to 1.1 eV too low; no alloy or metallic compound was checked, and of magnetic compounds only two oxides, whose O vacancies were 0.3 and 0.9 eV too high."}, "notes": ["It is in a supercell of 60 atoms that repeats every 11.8 Å.", "In the compound the chemical potential of P is at most its element's, and wherever it is lower, the vacancy costs less by as much.", "This functional tends to spread electrons that may really be localised, with a distortion and a deep level, and no starting structure was made to localise a single one.", "Only the neutral defect was calculated, though in a crystal with a gap a charged one may cost less."], "caution": "Some of these results are doubtful; see the notes after them.", "values": {"formation_energy_with_its_atom_put_in_its_element_eV": 3.03, "the_same_with_no_atom_moved_eV": 3.25, "element_as": "black P (space group Cmce; measured enthalpies usually start from red P or else from white P, which lies higher)", "change_of_net_moment_muB": null}, "structure": {"cell": {"a": 8.101, "b": 8.629, "c": 13.994, "beta": 125.21}, "sites": [["Ba", "4e", 0.1012, 0.0836, 0.2528], ["Ba", "4e", 0.2619, 0.6833, 0.0746], ["Ba", "4e", 0.3931, 0.1871, 0.074], ["As", "2a", 0, 0, 0], ["As", "4e", 0.2775, 0.077, 0.7508], ["P", "2d", 0.5, 0, 0.5]], "relaxed_in": "r²SCAN+rVV10", "starting_structure": "a calculated one from the Alexandria database"}, "ground_state": {"method": "r²SCAN+rVV10", "program": "dft", "energy_above_hull_meV_per_atom": 61, "magnetic_order": "none"}, "notes_on_the_results": {"notes": ["Another defect let the crystal relax to a form that is 10 meV per atom lower, so the crystal is unstable at 0 K.", "Relaxing moves the nearest atoms: 6 Ba by between 0.08 Å inwards and 0.15 Å outwards.", "It has no moment in this cell, where both spins share an odd number of electrons equally, though a lone vacancy would have at least one unpaired. A state with 1.0 μB lies 0.28 eV lower in this cell. It was set aside, since it lies higher once each has its estimated correction for band filling. That estimate is rough for such a vacancy, so its moment is unsure. The crystal's gap in r²SCAN+rVV10 is 0.96 eV, and the vacancy leaves 3.0 electrons in the conduction band or near it. Electrons or holes crowd the band of so small a cell, and an estimate of that, 0.38 eV, has been taken off the energy. Even so, the vacancy's energy can lie 0.5 eV from a lone one's.", "The vacancy is set against the supercell relaxed without it, which lies 0.05 eV under the undistorted crystal. A learned potential (PET-OMat) finds the crystal itself ready to distort, as DFT does, so DFT started from the undistorted crystal. Other minima weren't looked for, and one may be lower.", "The remaining notes are on the crystal's structure and ground state.", "At its size, the gap in r²SCAN+rVV10 is typically 20 to 40% too narrow, by our tests, and can be under half the real one."]}, "run_times": {"this_property": ["The learned potential PET-OMat, relaxations of a supercell with a vacancy (59 atoms, 1 defect position): 45 s on 16 vCPUs (Intel Xeon).", "r²SCAN+rVV10 relaxation in a fixed cell, 3 runs (6 k-points): from 56 s (59 atoms, 7 steps) to 2.6 min (59 atoms, spin-polarised, 8 steps) on 16 vCPUs, summing to 4.6 min.", "r²SCAN+rVV10 single point, 6 runs: from 18 s (59 atoms, 6 k-points) to 89 s (59 atoms, 6 k-points, spin-polarised) on 16 vCPUs (AMD EPYC), summing to 5.0 min.", "r²SCAN+rVV10 single point (20 atoms, 18 k-points): 31 s on 4 vCPUs (Intel Xeon).", "Together these used 2.8 vCPU-hours.", "Its runs, timed or not, include those on the perfect crystal, but not any shared ones behind its element's energy."]}}